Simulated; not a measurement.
{"formula": "Ga4GeS7", "space_group": "Pc", "property": "surface energy and band edges", "of": {"face": "(0 1 0)", "termination": "GaS, with Ge at 1.66 Å beneath it as cut"}, "method": {"name": "r²SCAN on a slab, with HSE06 for the band edges that are marked so", "program": "dft", "known_error": "In our tests on ten faces, ionisation energies were on average 0.4 eV off in HSE06 and 0.8 in r²SCAN, and up to 1.1 and 1.7 too low (MgO), and seven faces' affinities 0.3 and 0.4 eV off on average, and up to 0.9 and 1.2; the surface energy is untested."}, "notes": ["The cut isn't flat, but goes round some atoms.", "The cut breaks 4.6 Ga–S (2.29 to 2.34 Å) bonds per nm², for the two new faces together.", "The slab is bare and stoichiometric. A learned potential (PET-OMat) chose its cut and starting positions, from which r²SCAN relaxed it, with its middle held. A reconstruction may have been missed.", "The remaining notes are on the crystal's structure and ground state.", "The gap in r²SCAN is typically 20 to 30% too narrow, by our tests."], "caution": "Some of these results are doubtful; see the notes after them.", "structure": {"cell": {"a": 7.221, "b": 6.451, "c": 12.467, "beta": 107.14}, "sites": [["Ga", "2a", 0, 0.0748, 0], ["Ga", "2a", 0.2566, 0.4228, 0.5094], ["Ga", "2a", 0.3794, 0.2497, 0.2459], ["Ga", "2a", 0.5153, 0.0823, 0.0035], ["Ge", "2a", 0.8726, 0.3213, 0.223], ["S", "2a", 0.0976, 0.0572, 0.1937], ["S", "2a", 0.2206, 0.2492, 0.9305], ["S", "2a", 0.3569, 0.4192, 0.6951], ["S", "2a", 0.4866, 0.2566, 0.4415], ["S", "2a", 0.6151, 0.0608, 0.1971], ["S", "2a", 0.7324, 0.2665, 0.95], ["S", "2a", 0.9668, 0.2579, 0.4321]], "relaxed_in": "r²SCAN", "starting_structure": "a guess, made by putting other elements into another crystal's structure, and relaxing or resizing it with learned potentials", "slab": {"atoms": 72, "thickness_A": 19.4, "surface_cell": {"a": 7.22, "b": 12.43, "gamma": 73.4}}}, "values": {"surface_energy_J_per_m2": 0.29, "ionisation_energy_eV": 6.25, "electron_affinity_eV": 3.55, "ionisation_energy_hse06_eV": 6.57, "electron_affinity_hse06_eV": 3.3, "gap_at_face_eV": 2.71, "tensile_surface_stress_averaged_over_directions_N_per_m": -0.3, "outer_atoms_move_out_from_slab_middle_A": {"Ga": -1.92, "S": -0.09}}, "ground_state": {"method": "r²SCAN", "program": "dft", "energy_above_hull_meV_per_atom": 7, "magnetic_order": "none"}, "notes_on_the_results": {"notes": ["Relaxing forms new Ga–S bonds of 2.23 Å in place of severed ones.", "It moves Ga atoms by up to 2.7 Å, so the values are of a face that has rearranged, and may no longer end as it was cut."]}, "run_times": {"this_property": ["The learned potential PET-OMat, first guess at the structure, which DFT may not use (24 atoms): 12 s on 4 vCPUs (AMD EPYC).", "The learned potential PET-OMat, screening and relaxations of candidate slabs, 5 runs: from 71 s (at most 128 atoms, 1 face) to 5.3 min (at most 128 atoms, 15 faces) on 16 vCPUs (AMD EPYC), summing to 14 min.", "r²SCAN relaxation in a fixed cell, 2 runs (6 k-points, cell with vacuum): 53 s (48 atoms, 5 steps) and 92 s (72 atoms, 6 steps) on 16 vCPUs (Intel Xeon).", "r²SCAN single point, 17 runs: from 39 s (48 atoms, 6 k-points, cell with vacuum) to 21 min (120 atoms, 24 k-points, cell with vacuum) on 16 vCPUs (Intel Xeon), summing to 89 min.", "r²SCAN single point, 5 runs: from 47 s (24 atoms, 24 k-points) to 62 s (24 atoms, 32 k-points) on 4 vCPUs (Intel Xeon), summing to 4.7 min.", "r²SCAN single point with band energies (72 atoms, 6 k-points, bands at 17 k-points, cell with vacuum): 2.2 min on 16 vCPUs (Intel Xeon).", "r²SCAN single point with band energies, 2 runs (24 atoms, bands at 1 k-point): 25 s (24 k-points) and 26 s (12 k-points) on 4 vCPUs (Intel Xeon).", "HSE06 single point with band energies (24 atoms, 24 k-points, bands at 2 k-points): 45 s on 32 vCPUs (Intel Xeon).", "HSE06 single point (48 atoms, 2 k-points, cell with vacuum): 66 s on 16 vCPUs (Intel Xeon).", "Together these used 30 vCPU-hours.", "These runs were for 7 cuts of its faces together."]}}